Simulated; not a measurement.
{"formula": "RbGdFeO3", "space_group": "P2_1/m", "property": "magnetic ordering temperature, exchange couplings and magnons", "method": {"name": "r²SCAN linear response, with a classical Monte Carlo", "program": "The DFT code and UppASD 6.0.2"}, "notes": ["These values belong to the calculated collinear order, which may well not be the real one, and another order would have others.", "The spins are turned slightly, with all the electrons free to relax, and the energy is mapped on E = −Σ J e·e over pairs of unit vectors, so a positive J favours parallel spins.", "The response leaves out the U with which the crystal was relaxed.", "The model leaves out anisotropy, which can hold a collinear order against a small gain.", "The Curie–Weiss temperature is much rougher than an ordering temperature, and can have the wrong sign where couplings compete.", "A coupling's neighbours are the number of such pairs that an atom of its first site has, on average.", "An element's sites are numbered as they come in the structure.", "The remaining notes are on the crystal's structure and ground state.", "In our tests on oxides, the gap in r²SCAN with a U missed measured ones by 0.5 eV on average, and was about as often too wide as too narrow.", "r²SCAN+U can choose the wrong magnetic order, or give one to a crystal that really has none.", "With a U, an order of the d orbitals can distort a crystal far more than it really does."], "caution": "Some of these results are doubtful; see the notes after them.", "structure": {"cell": {"a": 3.578, "b": 9.343, "c": 6.636, "beta": 105.52}, "sites": [["Rb", "2e", 0.2565, 0.25, 0.5174], ["Gd", "2a", 0, 0, 0], ["Fe", "2e", 0.5301, 0.25, 0.0536], ["O", "2e", 0.9434, 0.25, 0.8978], ["O", "4f", 0.3981, 0.569, 0.7919]], "relaxed_in": "r²SCAN+U (U = 2.5 eV on Fe)", "starting_structure": "a calculated one from the Open Quantum Materials Database"}, "values": {"neel_temperature_K": null, "mean_field_temperature_K": null, "curie_weiss_temperature_K": -169, "model_keeps_the_order": false, "magnon_bandwidth_meV": null, "mean_spins_with_what_they_induce_μB": {"Gd": 6.98, "Fe": 3.91}, "chief_couplings": [{"pair": "Gd–Fe", "distance_Å": 2.96, "neighbours": 4, "spins": "half opposed", "J_meV": -10.1}, {"pair": "Gd–Gd", "distance_Å": 3.58, "neighbours": 2, "spins": "opposed", "J_meV": -1.6}, {"pair": "Fe–Fe", "distance_Å": 3.58, "neighbours": 2, "spins": "opposed", "J_meV": -12.4}, {"pair": "Fe–Fe", "distance_Å": 4.72, "neighbours": 2, "spins": "opposed", "J_meV": -4.0}, {"pair": "Fe–Fe", "distance_Å": 5.91, "neighbours": 2, "spins": "parallel", "J_meV": 1.1}, {"pair": "Fe–Fe", "distance_Å": 5.94, "neighbours": 2, "spins": "parallel", "J_meV": 1.6}, {"pair": "Fe–Fe", "distance_Å": 10.01, "neighbours": 6, "spins": "67% opposed", "J_meV": -0.02}]}, "ground_state": {"method": "r²SCAN+U", "program": "dft", "energy_above_hull_meV_per_atom": 186, "magnetic_order": "antiferromagnetic", "kind_of_order_is_decided_in_this_method": false}, "notes_on_the_results": {"notes": ["In this calculation it is an insulator. The moment on O2 (0.12 μB) counts as induced, and not as a spin. Induced moments are by Hirshfeld's partitioning.", "All of one atom's couplings add up to: Gd +7.99, Fe +43.6 meV. In such a sum each counts as positive where it favours this order. The model fades them out between 7 and 14 Å, and each sum is of the faded ones, though the chief couplings are given whole. In the model, parallel spins lie 41 meV per spin above this order, with the structure held.", "Cooled in UppASD, the model ends in a spiral or canted state, 2.2 meV per spin below this order. That gain is 14.3% of the cooled state's energy. In that state the Gd–Fe pairs at 2.96 Å that are parallel in this order have a mean cosine of −0.37, and the Fe–Fe pairs at 3.58 Å that are opposed in this order have a mean cosine of −0.32.", "In a classical Monte Carlo (UppASD) the cooled state orders at 45 K, against 152 K in mean field. Since that state isn't the collinear order that was calculated, neither of its temperatures is given as a value. Couplings from small turns may not hold so far from the calculated order, so they suggest only that turning some spins would lower it. In one direction its order has next to no stiffness, since its layers or chains are hardly coupled or since couplings cancel, and a lone layer or chain of such spins never quite orders. So the Monte Carlo's figure is only an estimate: the temperature at which the order spreads across the finite sample that was simulated, or across one of its layers. Whether and where the real crystal orders would depend on its anisotropy and on quantum fluctuations, which are left out.", "The response is on a k-mesh of 72 points, with a smearing of 0.05 eV.", "With the same couplings, quantum spins that all had one S would have mean-field and Curie–Weiss temperatures (S + 1)/S times as large as these classical ones. But the model's moments differ in size, and if the real spins do too, no such factor holds.", "For Cr, Mn, Fe and Ni, r²SCAN's couplings are usually too strong (judging by Alaei et al., arXiv:2504.15764). Classical spins order too low, which partly hides that in the temperature.", "The remaining notes are on the crystal's structure and ground state.", "The crystal's structure is within 0.1 Å of space group Cmcm.", "The crystal's relaxation began in space group Cmcm with 12 atoms in the primitive cell, and didn't keep that symmetry.", "Started from a learned potential's guess instead, DFT relaxes the crystal into another form, with space group Cmcm and 18.02 Å³ per atom, which is 50 meV per atom lower, and which the energy above the hull doesn't count.", "The lowest calculated mixture of competing phases rests on the fitted energy of Fe, with which that metal's compounds are usually off by 0.1 eV for each of its atoms, and seldom by over 0.3. Alloys and other metal-rich compounds of Fe are left out in r²SCAN+U, and one of them might lower the mixture."]}, "run_times": {"this_property": ["r²SCAN single point (24 atoms, 40 k-points, spin-polarised, light settings): 21 s on 16 vCPUs (Intel Xeon).", "r²SCAN single point with exchange couplings (24 atoms, 72 k-points, spin-polarised): 9.2 min on 8 vCPUs (Intel Xeon).", "UppASD, classical Heisenberg Monte Carlo temperature scan with the model's ground state (8 spins and 804 couplings per cell, supercells of some thousands of spins): 8.0 min on 2 vCPUs (AMD EPYC).", "Together these used 95 vCPU-minutes."]}}